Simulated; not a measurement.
{"formula": "Mn2Co5SiB2", "space_group": "P4/mbm", "property": "plasma frequency and Fermi velocity", "method": {"name": "r²SCAN", "program": "The DFT code and BoltzTraP2 26.3.1", "known_error": "In our tests on 28 metals, its plasma frequencies missed the measured ones by 13% in the median and were mostly too high, most of all in the magnets Fe and FeSn, at 1.7 and 2.6 times the measured."}, "notes": ["BoltzTraP2 interpolated the bands from 285 irreducible k-points. The sums over the Fermi surface are at 300 K, without spin–orbit coupling. The plasma frequency is Drude's, unscreened. All electrons are taken to have one mean free path λ, which isn't calculated. Correlations that make electrons heavier are left out.", "These are the figures of the magnetic order that is given, and can change much with that order.", "The remaining notes are on the crystal's structure and ground state.", "r²SCAN puts the magnetic metals Cr, Fe and Co too low in energy beside many of their compounds, so one that has been made can seem unstable, most of all where that element is among its competing phases.", "r²SCAN can give a metal moments that are too large, or that the real one lacks, and can choose the wrong order."], "structure": {"cell": {"a": 8.423, "c": 2.777}, "sites": [["Mn", "4g", 0.176, 0.676, 0], ["Co", "2c", 0, 0.5, 0.5], ["Co", "8j", 0.0681, 0.2127, 0.5], ["Si", "2a", 0, 0, 0], ["B", "4g", 0.3758, 0.8758, 0]], "relaxed_in": "r²SCAN", "starting_structure": "a calculated one from the Alexandria database"}, "values": {"plasma_frequency_eV": 2.51, "rms_fermi_velocity_1e5_m_per_s": 2.43, "resistivity_times_mean_free_path_1e-16_ohm_m2": 20.5, "lowest_plasma_frequency_eV": 2.11, "highest_plasma_frequency_eV": 3.16, "resistivity_times_mean_free_path_along_best_axis_1e-16_ohm_m2": 13.2, "resistivity_times_mean_free_path_along_worst_axis_1e-16_ohm_m2": 28.3, "spin_polarisation_of_current_percent": 51}, "ground_state": {"method": "r²SCAN", "program": "dft", "energy_above_hull_meV_per_atom": 14, "magnetic_order": "ferromagnetic"}, "notes_on_the_results": {"notes": ["The plasma frequency is 2.11 eV in the ab plane and 3.16 along c, with a root mean square of 2.51.", "The resistivity times λ is 28.3 × 10⁻¹⁶ Ω m² in the ab plane and 13.2 along c, with a harmonic mean of 20.5.", "The mean plasma frequency is 2.18 eV for the majority spin and 1.24 eV for the minority spin, which add in squares. In these sums the two spins have 0.25 and 0.15 states per eV and atom, with root-mean-square velocities of 2.66 and 1.97 × 10⁵ m/s. With one relaxation time, the current's spin polarisation is 51%, in favour of the majority spin."]}, "run_times": {"this_property": ["r²SCAN single point with band energies, 8 runs (20 atoms, 450 k-points, spin-polarised): from 28 s (bands at 54 k-points) to 86 s (bands at 160 k-points) on 16 vCPUs, summing to 6.6 min.", "BoltzTraP2, band interpolation and Boltzmann transport, 3 runs (20 atoms, 21 bands): from 7 s (54 irreducible k-points) to 9 s (285 irreducible k-points) on 4 vCPUs (AMD EPYC), summing to 23 s.", "Together these used 1.8 vCPU-hours."]}}